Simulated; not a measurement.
{"formula": "YbMnSi2O7", "space_group": "C2", "property": "band gap", "method": {"name": "HSE06, without phonons or spin–orbit coupling", "program": "dft", "known_error": "In our tests on 44 magnetic insulators of 3d metals, HSE06 missed the measured gap, mostly an edge of absorption, by 0.7 eV on average, and was usually too wide."}, "notes": ["The least direct gap is taken within one spin.", "HSE06's band edges were sought on its k-mesh, at points where the ground state's bands lie at or near their edges, and where its own levels pointed to a narrower gap. So a place that symmetry doesn't fix is usually taken from those bands, and is only rough.", "HSE06 can hold up moments and open a false gap in a compound that is really a metal, as many with one d electron or a mixed valence are.", "Excitations within a partly filled d shell can absorb light far below this gap.", "HSE06 with spin–orbit coupling isn't set up here for magnets.", "Spin–orbit coupling, which is left out, splits a partly filled f shell, and may change this gap markedly.", "Coordinates of k are in the reciprocal axes of the conventional cell.", "The remaining notes are on the crystal's structure and ground state.", "r²SCAN binds trivalent Yb too weakly, by about 0.6 eV for each Yb atom beyond its usual error, and divalent YbCl₂ by 0.4, in our tests against measurement. It also puts Yb's filled 4f levels too high, which narrows the gap of a compound of divalent Yb or closes it.", "The ground state's two gaps alone don't show whether spin–orbit coupling has inverted the bands.", "r²SCAN+U can choose the wrong magnetic order, or give one to a crystal that really has none."], "caution": "The crystal's structure or ground state is in some doubt; see the notes after the results.", "structure": {"cell": {"a": 6.481, "b": 8.532, "c": 4.613, "beta": 99.16}, "sites": [["Yb", "2a", 0, 0, 0], ["Mn", "2a", 0, 0.6184, 0], ["Si", "4c", 0.2253, 0.2911, 0.4155], ["O", "2b", 0, 0.2344, 0.5], ["O", "4c", 0.1172, 0.8016, 0.2757], ["O", "4c", 0.2121, 0.4522, 0.2295], ["O", "4c", 0.2281, 0.6397, 0.7882]], "relaxed_in": "r²SCAN+U (U = 1.7 eV on Mn)", "starting_structure": "a calculated one from the Alexandria database"}, "values": {"band_gap_eV": 2.59, "gap_type": "indirect", "valence_top_at": "zone-boundary point k = (0, 0, 0.5)", "conduction_bottom_at": "Γ", "least_direct_gap_eV": 2.92, "least_direct_gap_at": "near k = (0.31, 0, 0.3)", "band_gap_with_spin_orbit_eV": null, "sizes_of_the_largest_moments_within_atomic_spheres_μB": {"Mn": 3.35, "Yb": 0.99}}, "ground_state": {"method": "r²SCAN+U", "program": "dft", "energy_above_hull_meV_per_atom": 52, "band_gap_eV": 0.0, "band_gap_with_spin_orbit_eV": 0.07, "magnetic_order": "ferromagnetic", "kind_of_order_is_decided_in_this_method": false}, "notes_on_the_results": {"notes": ["Both edges belong to the majority spin.", "The structure was relaxed as a metal's, since r²SCAN+U leaves it no gap.", "The remaining notes are on the crystal's structure and ground state.", "The magnetic order is undecided, since the lowest states are too close to rank with confidence.", "The ground state's Fermi level lies about 0.2 eV below a gap of about 1.0 eV, with 1 hole between them for every 11 atoms.", "The crystal comes out as a metal with its U, which suits insulators: a U favours moments, and an order of charges or orbitals that would open a gap can be missed."]}, "run_times": {"this_property": ["HSE06 single point with band energies, 4 runs (11 atoms, 150 k-points, spin-polarised): from 6.0 min (bands at 10 k-points) to 16 min (bands at 17 k-points) on 16 vCPUs, summing to 36 min."]}}